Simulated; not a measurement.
{"fragment": "Mo(CO)6", "formula": "MoC6O6", "covered_by": "Cl*, 4 in the cell, or 2.4 a nm²", "face": "tetragonal MoSi₂(112)", "about": "Part of a network of reactions for the thermal atomic layer deposition of MoSi2 on itself. The slab was cut from the crystal at rev-vdW-DF2's lattice (a = 3.215, c = 7.867 Å), and is 8.3 Å thick, with its lowest 57% of atoms held and Si outermost. In rev-vdW-DF2 it had the lowest surface energy of 19 endings of 9 low-index faces that aren't polar, each in its smallest cell, at chemical potentials midway between those of the film's equilibria with its two neighbouring solids. In rev-vdW-DF2's tests of this slab with Cl, CO and an adatom, a finer k-mesh than the energies' moved an energy of adsorption by up to 0.02 eV (1.8%), a wider cell (where the site was the same) by 0.03 eV (2.3%), and more held layers by 0.09 eV (7.4%), where the percentages are of those energies' mean size. Its outer atoms shift off their symmetric places, in patterns that lie within 0.02 eV a cell of one another. The film is taken to be this form of the crystal, though it may grow in another, or be amorphous.", "method": "Plane-wave PAW DFT in our DFT code. rev-vdW-DF2 made the structures and vibrations, from starts that learned potentials proposed, and r²SCAN+rVV10, optB88-vdW and RPBE are single points on those structures. optB88-vdW is close kin to rev-vdW-DF2, so their agreement shows little. RPBE has no dispersion, so it binds large fragments too weakly, to the slab and to each other. A star marks what is adsorbed. Energies are electronic, with no zero-point energy unless they say so. PET-MAD ran with D3 dispersion. The slab is Mo32Si80, with its lowest 64 atoms held, in a cell of 1.65 nm² by 27.5 Å, with a dipole correction. Its k-mesh is 2×2 shifted for structures and 2×2 shifted for energies, which are extrapolated from a Gaussian smearing of 0.2 eV. Each energy had a search for lower electronic states. rev-vdW-DF2's also tested for a magnet, and the other methods have spin only where it found one. In a bond or a structure the slab's atoms are marked (s) and the layer's (l), and z is from the slab's highest atom under the layer alone. Atoms count as bonded within 1.22 times the sum of their covalent radii plus 0.1 Å, and hollows of different stacking aren't told apart. Wavenumbers are with the slab held still, so by the reduced mass the stretch of a bond to one of its atoms is too low, by up to about half where that atom is much the lighter. The layer is held still too, so the stretch of a heavy atom's bond to one of its light atoms can be several times too low. The layer's copies are spectators, and whatever the equation names is added to them. Every structure has that same count, which stay whole on the slab but are arranged anew, and its energy is taken against the layer alone, as its own search arranged it, which needn't be the lowest way. What is added can squeeze the spectators into the rest of a small cell, which can cost more than on a wide face at this coverage. Only a metal atom that is added, bare or in a complex, may bond to spectators, and not if one of its ligands is their like. Any other bond to one counts as another species, and so as another step. Whether such a layer would form, or last at a process's temperature, isn't tested here.", "the_layer_alone_in_rev-vdW-DF2": {"copies_by_their_bonds": {"Cl to 1 Si": 4}}, "known_errors": ["Against 9 binding energies of H, O and small molecules on Ru, Rh and Ir, derived from measurements, the mean absolute error was 0.33 eV (29% of the mean size) in rev-vdW-DF2, 0.49 (43%) in r²SCAN+rVV10, 0.33 (29%) in optB88-vdW and 0.29 (25%) in RPBE. In rev-vdW-DF2, all of them were too strong. RPBE's error is mostly that of NH₃ and two alkanes, which it binds too weakly or not at all. In rev-vdW-DF2, 7 differences between them of over 0.2 eV (0.61 on average) were 25% off, and 100% had the right sign. So rev-vdW-DF2 missed our pass mark (0.2 eV and 25%, with differences under 50% off and 85% right in sign). Trends between faces are barely tested. No measured case had a halogen, a precursor or a large ligand, or was on Mo or a compound.", "In all 26 whole reactions that were checked against tabulated enthalpies (of metal halides, carbonyls and RuO₄), all four methods put the way from the gaseous precursor to the film too far uphill, by a mean 1.6 to 1.9 eV a molecule (47% to 57% of the mean size). Their spread doesn't show this error, and how it's shared among the steps is unknown.", "That check is of clean faces. Among spectators only two values were checked, water's binding among O on Ru and CO's barrier to burning among O on Rh (with 0.44 of a layer, against the measured 0.5), and the mean absolute error was 0.18 eV (20% of the mean size) in rev-vdW-DF2, 0.33 (37%) in r²SCAN+rVV10, 0.18 (21%) in optB88-vdW and 0.27 (30%) in RPBE. These are too few for a pass.", "A lower arrangement may exist. A fragment that is no step's reactant has seldom had such a start.", "Of 161 random states and tops on covered faces, a search twice as long from another seed found one lower by over 0.1 eV for 29 (18%), by 1.12 eV at most, and only a higher one for 25. It found one for 1 of the 2 that had none.", "In 14 random cases with no spin in the narrower cells, VASP's r²SCAN+rVV10 gave the saddles' heights over their two ends within 0.008 eV of this program's on average (1.0% of their mean size), and 0.04 eV at worst."], "search": "The learned potential PET-MAD relaxed 56 starts, and then 32 changes to the lowest. The starts brought the free molecule down onto the layer or into a hole in it, or took its poses from the clean face, so a lower form may lie behind a barrier. One more had DFT's state on the clean face, held while the spectators settled. Another learned potential relaxed the lowest again. DFT relaxed 6 of the proposed structures.", "reaction": "Mo(CO)6(g) → Mo(CO)6*", "its_energy_eV": {"covered": {"rev-vdW-DF2": -0.51, "r²SCAN+rVV10": -0.61, "optB88-vdW": -0.71, "RPBE": 0.46, "range": "1.17 eV, 204% of their mean size (0.20 eV without RPBE)", "signs": "differ, but only by RPBE's"}, "clean": {"rev-vdW-DF2": -0.54, "r²SCAN+rVV10": -0.63, "optB88-vdW": -0.64, "RPBE": 1.01}}, "rise_from_the_clean_face_eV": {"rev-vdW-DF2": 0.03, "r²SCAN+rVV10": 0.02, "optB88-vdW": -0.07, "RPBE": -0.55, "range": "0.58 eV, 346% of their mean size (0.10 eV without RPBE)", "signs": "too near zero to tell"}, "entrance": "PET-MAD pressed the molecule through the layer onto the slab and lifted it off in several ways, and DFT relaxed only the highest point of the lowest one or two, with the height of its centre held and springs that keep its bonds from stretching far, which can raise it. A point whose layer then moved by over 0.8 Å is passed over, so the easiest way in may be lower. It lay 3.9 Å from the slab, and at -0.29 eV against the free molecule in rev-vdW-DF2. So no clear barrier over the gas was seen, but the potential may hide one further in. The layer moved by up to 0.4 Å in that relaxation, so a point further in may lie higher.", "in_rev-vdW-DF2": {"bonded": "it lies clear of the slab", "bonded_on_the_clean_face": "Mo to 1 Si; C to 2 Si; O to 1 Si", "bonds_to_the_slab_Å": "none, and the nearest contact is 3.37 Å", "own_bonds_Å": {"Mo1–C2": 2.06, "C2–O3": 1.15, "Mo1–C4": 2.06, "C4–O5": 1.15, "Mo1–C6": 2.06, "C6–O7": 1.15, "Mo1–C8": 2.06, "C8–O9": 1.15, "Mo1–C10": 2.06, "C10–O11": 1.15, "Mo1–C12": 2.06, "C12–O13": 1.15}, "bader_charge_e": -0.06, "bader_charges_e": {"Mo1": 1.41, "C2": 0.86, "O3": -1.13, "C4": 0.87, "O5": -1.1, "C6": 0.85, "O7": -1.12, "C8": 0.88, "O9": -1.1, "C10": 0.86, "O11": -1.13, "C12": 0.88, "O13": -1.1}, "work_function_eV": {"the_layer_alone": 5.33, "with_it": 5.24}, "wavenumbers_cm-1": "13 16 24 32 37 42 59 63 73 80 82 86 91 97 105 331 331 334 382 384 384 399 400 413 465 465 466 506 507 509 594 595 599 1967 1968 1984 2005 2005 2096", "to_the_nearest_spectators_Å": ["O7–Cl(l) 3.37", "O11–Cl(l) 3.44", "C10–Cl(l) 3.49"], "structure_Å": "Mo1 0.00 0.00 4.24; C2 1.70 0.18 3.09; O3 2.67 0.29 2.49; C4 -1.68 -0.16 5.42; O5 -2.61 -0.25 6.08; C6 -0.90 1.55 3.22; O7 -1.40 2.45 2.71; C8 0.78 1.40 5.52; O9 1.22 2.18 6.25; C10 -0.77 -1.49 3.04; O11 -1.20 -2.38 2.45; C12 0.94 -1.48 5.32; O13 1.47 -2.30 5.92; Cl(l) -4.56 3.44 2.09; Cl(l) -4.57 -2.93 2.10; Cl(l) 2.14 -3.19 2.10"}, "notes": ["Mo(CO)6* is bound differently on the clean face (Mo to 1 Si; C to 2 Si; O to 1 Si), so the two faces' values are of unlike states."], "doubts": ["Some of these results are doubtful; see the notes after them."], "notes_on_the_results": {"doubts": ["In rev-vdW-DF2 1 of 4 starts of Mo(CO)6* on the clean face didn't stay as they were. The lowest of those became Mo(CO)5* + CO*, 0.20 eV below the given state, which may be short-lived."]}, "run_times": ["a search for a fragment's layers with the learned potential PET-MAD (136 atoms): 4,446 s on 16 vCPUs (AMD EPYC).", "anneals by molecular dynamics, and relaxations with a learned potential, and not DFT (116 atoms): 113 s on one shared H100.", "relaxations with a learned potential, and not DFT, 2 runs (116 to 129 atoms): 2 to 3 s each on one shared H100.", "rev-vdW-DF2 relaxation of a slab in our DFT code, 10 runs (116 to 129 atoms): 86 to 1,161 s each on 16 vCPUs (AMD EPYC, Intel Xeon).", "rev-vdW-DF2 single point on a slab in our DFT code, with a search for lower electronic states, 8 runs (116 to 129 atoms): 34 to 452 s each on 16 vCPUs (AMD EPYC, Intel Xeon).", "a search for a fragment's poses with the learned potential PET-MAD (125 atoms): 2,367 s on 16 vCPUs (AMD EPYC).", "a search for a fragment's poses among spectators with the learned potential PET-MAD (129 atoms): 1,455 s on 16 vCPUs (Intel Xeon).", "a search for spectators' places around a held fragment with the learned potential PET-MAD (129 atoms): 166 s on 16 vCPUs (AMD EPYC).", "r²SCAN+rVV10 single point on a slab in our DFT code, with a search for lower electronic states, 4 runs (116 to 129 atoms): 112 to 220 s each on 16 vCPUs (AMD EPYC).", "optB88-vdW single point on a slab in our DFT code, with a search for lower electronic states, 4 runs (116 to 129 atoms): 35 to 102 s each on 16 vCPUs (AMD EPYC, Intel Xeon).", "RPBE single point on a slab in our DFT code, with a search for lower electronic states, 4 runs (116 to 129 atoms): 37 to 66 s each on 16 vCPUs (AMD EPYC, Intel Xeon).", "rev-vdW-DF2 force constants of an adsorbate by finite differences in our DFT code, 3 runs (129 atoms): 637 to 884 s each on 16 vCPUs (AMD EPYC).", "rev-vdW-DF2 relaxation with a molecule's height held in our DFT code, with the learned potential PET-MAD choosing the steps, 2 runs (129 atoms): 325 to 1,023 s each on 16 vCPUs (AMD EPYC, Intel Xeon)."]}